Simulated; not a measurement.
{"molecule": "GeMe2Cl2", "what": "The cross section and rate for the ionisation of dichlorodimethylgermane by electrons, with its polarisability, in the gas", "formula": "C2H6Cl2Ge", "ligands": {"Me": "methyl"}, "about": "Each species is calculated as one molecule in vacuum, in its lowest form found. Molecules are chosen to fill series, and some have never been made.", "series": ["The ions of MMe2Cl2, in the gas", "The ions of GeCl2X2, in the gas", "The ions of GeMe2X2, in the gas", "The ions of GeMeₙCl2, in the gas", "The ions of GeMe₄₋ₙClₙ, in the gas", "The ions of GeMe2Clₙ, in the gas"], "method": {"structure": "The lowest form found of the neutral, a singlet, from starts that the learned potential OrbMol-v2 proposed. It was relaxed in ωB97X-D3(BJ), in PySCF.", "cross_section": "The binary-encounter-Bethe (BEB) model of Kim and Rudd (Phys. Rev. A 50, 3954), a formula with no fitted constant, on the binding and kinetic energies of Hartree–Fock orbitals from PySCF 2.15.1. Those are in def2-TZVP. The level with the largest share (96%) of the orbital that ωB97X-D3(BJ)'s ion lacks is moved to ωB97M-V's vertical ionisation energy, as is any that lies above that, and the others keep Hartree–Fock's energies, which are often too deep. The rates depend strongly on those levels, so they're rougher than the peak. It's the total over all the ions that a collision gives, but leaves out excitation followed by autoionisation. Orbitals of like energies are listed together. Atoms beyond Ne have that basis uncontracted, and SBKJC core potentials, after Huo and Kim (Chem. Phys. Lett. 319, 576). Ionisation from those cores is left out.", "on_G₀W₀'s_levels": "The same sum, on ωB97X-D3(BJ)'s orbitals in that basis, with their binding energies from PySCF's G₀W₀ (density-fitted, by analytic continuation), and with no level moved. Each estimates a band of the photoelectron spectrum, without spin–orbit coupling, though beyond about 20 eV a real band often breaks up into satellites. Levels that DFT puts deeper than 40 eV only keep DFT's energies, and are marked so. A level's make-up is Löwdin's, in the free atoms' orbitals.", "dipole_and_polarisability": "ωB97M-V without its VV10 term, in PySCF, with all electrons in x2c-TZVPPall and diffuse functions. The polarisability is the electronic part alone, from the dipole in small static fields."}, "checks_against_measurements": ["On 13 measured peak cross sections of main-group molecules (etchants, CO2 and halides of Si, Ga, Ge and Sn), BEB on Hartree–Fock's levels is off by a mean of 1.54 Å² (20.6%), and it misses the limits that were set beforehand (20% in values, 50% in their differences, and 85% of those with the right sign). Its mean signed error is -9.8%, and its largest is 3.71 Å². Its differences between related molecules are 38% off, and 10 of the 11 that are clearly not zero have the right sign. On those 13, BEB on G₀W₀'s levels is off by 22.7%, and misses the limits too. On 7 more (alcohols, oxides of nitrogen and C2H2), which are too few to judge, the two are off by 12.5% and 20.6%, or 16.1% and 19.5% with a rough value for SiMe4.", "The rates, and the cross sections away from the peak, aren't checked.", "On 240 measured photoelectron bands up to 20 eV, of 50 small closed-shell molecules with no metal (matched in order), G₀W₀ is off by a mean of 0.24 eV (1.6%) and at most 1.0 eV, which passes the limit of 3% that was set beforehand. On 58 measured first bands of closed shells, many with heavy atoms, G₀W₀ is off by a mean of 0.15 eV (1.3%) and at most 0.5 eV, which passes the limit of 3% that was set beforehand. Radicals' aren't checked.", "On 16 measured polarisabilities (of hydrides, halides, three metallocenes and OsO4), ωB97M-V is off by a mean of 0.31 Å³ (3.6%), which passes the limit of 6% that was set beforehand, as do its trends. It had no case like this one, so this counts as unchecked."], "vertical_ionisation_energy_eV": {"ωB97M-V": 10.68, "PBE0-D3(BJ)": 10.32, "r²SCAN-D4": 10.07, "B2GP-PLYP-D3(BJ)": 10.59, "CCSD(T)": 10.79}, "Hartree–Fock_orbitals_[binding_eV,kinetic_eV,electrons]": [[11.5, 27.2, 2, "moved to the ionisation energy"], [12.2, 24.4, 4], [12.5, 23.3, 2], [13.7, 22.8, 6], [15.8, 25.6, 4], [16.2, 24.1, 4], [18.7, 18.7, 2], [26.0, 33.1, 2], [26.6, 30.1, 2], [29.1, 14.7, 2], [29.9, 13.3, 2], [305.9, 435.9, 4]], "BEB_cross_section_Å²": {"12 eV": 0.164, "15 eV": 1.57, "20 eV": 5.09, "30 eV": 10.1, "50 eV": 14.1, "70 eV": 14.8, "100 eV": 14.2, "200 eV": 11.0, "500 eV": 6.32, "1000 eV": 3.79}, "its_peak": {"eV": 70, "Å²": 14.8}, "BEB_rate_coefficient_for_Maxwellian_electrons_m³_per_s": {"kT = 2 eV": {"value": 2.2e-16, "with_the_methods'_highest_and_lowest_ionisation_energies": [2.1e-16, 2.6e-16]}, "kT = 3 eV": {"value": 2.2e-15, "with_the_methods'_highest_and_lowest_ionisation_energies": [2.2e-15, 2.5e-15]}, "kT = 5 eV": {"value": 1.7e-14, "with_the_methods'_highest_and_lowest_ionisation_energies": [1.7e-14, 1.8e-14]}, "kT = 10 eV": {"value": 9.8e-14, "with_the_methods'_highest_and_lowest_ionisation_energies": [9.8e-14, 1e-13]}}, "on_G₀W₀'s_levels": {"G₀W₀_levels_[binding_eV,kinetic_eV,electrons,make-up]": [[11.0, 27.7, 2, "54% Cl 3p, 36% C 2p"], [11.4, 24.4, 2, "99% Cl 3p"], [11.7, 24.1, 4, "90% Cl 3p"], [12.9, 23.2, 4, "48% Cl 3p, 28% C 2p"], [13.1, 24.0, 2, "72% Cl 3p"], [14.9, 26.0, 4, "58% C 2p, 35% H 1s"], [15.3, 24.1, 4, "54% C 2p, 30% H 1s"], [17.3, 19.3, 2, "27% Ge 4s, 26% Cl 3p"], [23.0, 34.0, 2, "52% C 2s, 37% H 1s"], [23.4, 30.2, 2, "46% C 2s, 31% H 1s"], [24.5, 14.8, 2, "87% Cl 3s"], [25.2, 13.2, 2, "72% Cl 3s"], [279.9, 435.5, 4, "99% C 1s", "DFT's"]], "BEB_cross_section_Å²": {"12 eV": 0.248, "15 eV": 2.09, "20 eV": 6.15, "30 eV": 11.7, "50 eV": 15.8, "70 eV": 16.4, "100 eV": 15.7, "200 eV": 12.0, "500 eV": 6.84, "1000 eV": 4.09}, "its_peak": {"eV": 68, "Å²": 16.4}, "BEB_rate_coefficient_for_Maxwellian_electrons_m³_per_s": {"kT = 2 eV": 2.9e-16, "kT = 3 eV": 2.8e-15, "kT = 5 eV": 2.1e-14, "kT = 10 eV": 1.1e-13}, "agreement": "Its first level, at 10.95 eV, is 2% above ωB97M-V's vertical ionisation energy without its spin–orbit shift. Its peak is 11% above that on Hartree–Fock's levels, and its rate at kT = 3 eV is 26% above theirs."}, "in_ωB97M-V": {"dipole_moment_D": 3.14, "mean_polarisability_Å³": 12.4}, "atoms_in_ωB97X-D3(BJ)_Å": "Ge 0.000 0.000 0.000; C 0.907 -0.066 -1.703; H 0.215 -0.402 -2.476; H 1.286 0.924 -1.958; H 1.741 -0.765 -1.640; C -1.525 1.171 0.167; H -1.223 2.201 -0.028; H -1.925 1.099 1.178; H -2.296 0.876 -0.547; Cl 1.437 0.566 1.497; Cl -0.640 -1.994 0.491", "run_times": ["ωB97X-D3(BJ) relaxations of a neutral species, with its vibrations, and its single points in four functionals and with spin–orbit coupling, and its ions at that structure, its Hartree–Fock orbitals and its dipole in small fields, in PySCF (11 atoms): 593 s on 4 vCPUs (AMD EPYC).", "ωB97X-D3(BJ) single points of a neutral and its cation, with the neutral's Hartree–Fock orbitals and G0W0 levels, in PySCF (11 atoms): 92 s on 4 vCPUs (AMD EPYC)."]}